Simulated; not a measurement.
{"formula": "RbTlGeOSeS", "space_group": "C2/m", "property": "electric field gradients and quadrupole couplings", "method": {"name": "r²SCAN+rVV10", "program": "dft", "known_error": "In our tests on 74 crystals, 83 quadrupole couplings of various elements lay typically 10% from the measured ones, and within 25% four times in five, though small ones can be far off."}, "notes": ["The gradients are for atoms at rest. Vzz is the tensor's principal value of largest size. A coupling is the size of eQVzz/h, for the isotope's tabulated quadrupole moment Q (Stone, IAEA, INDC(NDS)-0833, 2021).", "Spin–orbit coupling is left out, which can move the gradients at and beside Tl. In our tests it moved some heavy elements' by next to nothing, and Bi's in Bi₂Se₃ by over half.", "We haven't compared a gradient at Tl with measurement, so the known error doesn't cover it.", "The remaining notes are on the crystal's structure and ground state.", "The gap in r²SCAN+rVV10 is typically 20 to 30% too narrow, by our tests."], "caution": "Some of these results are doubtful; see the notes after them.", "values": {"sites": {"Rb": {"Vzz_1e21_V_per_m2": 3.17, "asymmetry": 0.29, "Vzz_axis": "along c", "isotope": "87Rb", "quadrupole_coupling_size_MHz": 10.2, "highest_NQR_line_MHz": 5.18}, "Tl": {"Vzz_1e21_V_per_m2": 11.8, "asymmetry": 0.88}, "Ge": {"Vzz_1e21_V_per_m2": 9.35, "asymmetry": 0.29, "isotope": "73Ge", "quadrupole_coupling_size_MHz": 44.3, "highest_NQR_line_MHz": 7.33}, "O": {"Vzz_1e21_V_per_m2": -9.07, "asymmetry": 0.95, "isotope": "17O", "quadrupole_coupling_size_MHz": 5.61, "highest_NQR_line_MHz": 1.5}, "Se": {"Vzz_1e21_V_per_m2": 34.7, "asymmetry": 0.11}, "S": {"Vzz_1e21_V_per_m2": 14.1, "asymmetry": 0.3, "isotope": "33S", "quadrupole_coupling_size_MHz": 23.7, "highest_NQR_line_MHz": 12.0}}}, "structure": {"cell": {"a": 12.86, "b": 6.579, "c": 9.655, "beta": 128.9}, "sites": [["Rb", "4i", 0.2196, 0, 0.1186], ["Tl", "4i", 0.0963, 0, 0.3812], ["Ge", "4i", 0.3988, 0, 0.827], ["O", "4g", 0, 0.3065, 0], ["Se", "4i", 0.4208, 0, 0.6095], ["S", "4i", 0.1986, 0, 0.7457]], "relaxed_in": "r²SCAN+rVV10", "starting_structure": "a calculated one from the Open Quantum Materials Database"}, "ground_state": {"method": "r²SCAN+rVV10", "program": "dft", "energy_above_hull_meV_per_atom": 30, "magnetic_order": "none"}, "notes_on_the_results": {"notes": ["Where the asymmetry is near 1, Vzz's sign and axis say little.", "The remaining notes are on the crystal's structure and ground state.", "The crystal's relaxation began in space group P-1 with 12 atoms in the primitive cell, and ended within 0.03 Å of the higher symmetry of space group C2/m."]}, "run_times": {"this_property": ["r²SCAN+rVV10 single point with electric field gradients (12 atoms, 140 k-points): 14 s on 16 vCPUs (Intel Xeon)."]}}